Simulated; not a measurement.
{"formula": "Ti2PdSb", "space_group": "P4/mmm", "property": "a calculation that gave no result", "of": {"calculation": "a calculation of field gradients", "settings": {"element": "Sb", "spin_orbit": false}}, "method": {"name": "a calculation of field gradients, for the crystal as relaxed in r²SCAN", "program": "dft"}, "notes": ["The remaining notes are on the crystal's structure and ground state.", "A non-collinear magnetic order, of which none was calculated, may be lower.", "r²SCAN can give a metal moments that are too large, or that the real one lacks, and can choose the wrong order."], "caution": "The crystal's structure or ground state is in some doubt; see the notes after the results.", "structure": {"cell": {"a": 4.041, "c": 4.228}, "sites": [["Ti", "2e", 0, 0.5, 0.5], ["Pd", "1a", 0, 0, 0], ["Sb", "1c", 0.5, 0.5, 0]], "relaxed_in": "r²SCAN", "starting_structure": "a calculated one from the Alexandria database"}, "ground_state": {"method": "r²SCAN", "program": "dft", "energy_above_hull_meV_per_atom": 66, "magnetic_order": "antiferromagnetic"}, "notes_on_the_results": {"notes": ["The electrons settled in another state when they were calculated again.", "The remaining notes are on the crystal's structure and ground state.", "In its magnetic order, a distortion strains the crystal by up to 0.5% and shifts atoms by up to 0.03 Å, which is averaged out in the structure that is given."]}, "run_times": {"this_calculation": ["r²SCAN single point with electric field gradients, 5 runs (16 atoms, spin-polarised): from 2.0 min (288 k-points) to 7.2 min (726 k-points) on 16 vCPUs (AMD EPYC), summing to 20 min."]}}